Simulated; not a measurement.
{"formula": "Cu6Zn3As4S12", "space_group": "R3", "property": "orbital make-up of the electronic states", "method": {"name": "r²SCAN, with Löwdin's projections of the states", "program": "our DFT code", "known_error": "In our tests on 61 crystals, our DFT code and VASP agreed within 0.05 eV on a centre and 1 point on a share nine times in ten, but another choice of orbitals often changes a share by 10 to 60% of itself, and typically moves a centre by 0.1 eV, or by 0.3 for an early metal's d and 0.7 for a metal's p."}, "notes": ["Our DFT code projects the states on free atoms' orbitals, made orthogonal by Löwdin's method, and our own script averages over energy, so counts and shares are approximate.", "A shell's centre is the mean energy of the middle 80% of its filled states, over all its element's atoms, and its marks are the means around their 10% and 90% points. Its count includes its share of the bonds, so a formally empty shell has one too.", "In our tests against measurement (in arXiv:1505.05245 and arXiv:2007.11150), r²SCAN put the d states of Zn and Cd 1.6 to 3.2 eV too high.", "Energies are from the valence-band top, and states are counted down to −12 eV, or −17 for Zn 3d, As 4s, As 4p and S 3p. A shell may have gaps between its marks, so its centre is a mean and needn't be a level. Weight in a distant band can pull a mark far out, and the centre too.", "The shares of the highest filled and the lowest empty state are means over any states that are degenerate with them. Those within 0.3 eV can differ, since a flatter band nearby can outweigh that state.", "The rest of the states lies in shells that aren't named, such as most elements' outer s, or in no orbital, as between the atoms. Most metals' empty p shells aren't projected on, so their neighbours' counts and shares take in part of that weight.", "The remaining notes are on the crystal's structure and ground state.", "r²SCAN puts Cu's and Ag's filled d levels too high, so such a compound's gap is typically 0.6 to 1.1 eV too narrow, and can close."], "structure": {"cell": {"a": 13.43, "c": 9.141}, "sites": [["Cu", "9b", 0.037, 0.592, 0], ["Cu", "9b", 0.0526, 0.1674, 0.6776], ["Zn", "9b", 0.1067, 0.3584, 0.9963], ["As", "3a", 0, 0, 0.3121], ["As", "9b", 0.1629, 0.1168, 0.9969], ["S", "9b", 0.0311, 0.5977, 0.7501], ["S", "9b", 0.0453, 0.1694, 0.4274], ["S", "9b", 0.1052, 0.3551, 0.7393], ["S", "9b", 0.1921, 0.1317, 0.7541]], "relaxed_in": "r²SCAN", "starting_structure": "a calculated one from the Materials Cloud three-dimensional crystals database, as copied in the data set Massive Atomic Diversity"}, "values": {"filled_shells": {"Cu 3d": {"electrons_per_atom": 9.7, "centre_eV": -2.18, "lower_mark_eV": -4.2, "upper_mark_eV": -1.0}, "Zn 3d": {"electrons_per_atom": 10.0, "centre_eV": -7.64, "lower_mark_eV": -7.8, "upper_mark_eV": -6.8}, "As 4s": {"electrons_per_atom": 1.8, "centre_eV": -11.38, "lower_mark_eV": -15.8, "upper_mark_eV": -3.3}, "As 4p": {"electrons_per_atom": 2.8, "centre_eV": null, "lower_mark_eV": null, "upper_mark_eV": -1.8}, "S 3p": {"electrons_per_atom": 4.8, "centre_eV": -4.37, "lower_mark_eV": -7.1, "upper_mark_eV": -1.2}}, "shares_within_0.3_eV_of_the_valence_band_top_percent": {"S 3p": 48, "Cu 3d": 43, "As 4p": 3, "As 4s": 2, "the rest": 4}, "shares_within_0.3_eV_of_the_conduction_band_bottom_percent": {"S 3p": 35, "As 4p": 32, "As 4s": 7, "Cu 3d": 6, "the rest": 20}, "shares_of_the_highest_filled_state_percent": {"S 3p": 52, "Cu 3d": 41, "As 4p": 2, "As 4s": 2, "Zn 3d": 1, "the rest": 3}, "shares_of_the_lowest_empty_state_percent": {"As 4p": 34, "S 3p": 31, "As 4s": 7, "Cu 3d": 6, "the rest": 23}}, "ground_state": {"method": "r²SCAN", "program": "our DFT code", "energy_above_hull_meV_per_atom": 32, "magnetic_order": "none"}, "notes_on_the_results": {"notes": ["Part of As 4p lies far down, among the s bands, which pull its lower mark down to −12.8 eV, and can pull its centre too, which comes out at −5.44 eV, so neither is given as a value."]}, "run_times": {"this_property": ["Our DFT code, r²SCAN single point with density of states (25 atoms, 4×4×4 k-mesh, 8×8×8 k-mesh for the density of states): 1.8 min on 16 vCPUs (AMD EPYC)."]}}